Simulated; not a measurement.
{"formula": "K3Tb(PO4)2", "space_group": "P2_1/m", "property": "refractive index and optical absorption", "method": {"name": "r²SCAN by independent particles, moved to HSE06's gap, without excitons, local fields, phonons or spin–orbit coupling", "program": "our DFT code"}, "notes": ["The 4f electrons of Tb are held in the core, so every transition from or to them is missing, and the real crystal can absorb light below these onsets.", "The onsets share the error of HSE06's gap. In our tests on 19 crystals other than halides to which it gave over 6 eV, HSE06 missed the measured gap, mostly an edge of absorption, by 0.65 eV on average, and was usually too narrow.", "The remaining notes are on the crystal's structure and ground state.", "Tb is calculated as trivalent, with its 4f electrons held in the core, so their moment and levels are left out. Its PAW file is pslibrary's, regenerated with an added f projector that was set by agreement with VASP.", "Tb's filled 4f level can really lie above the anions' bands, and narrow the gap greatly.", "The gap in r²SCAN is usually too narrow, unless a real 4f level lies inside it."], "structure": {"cell": {"a": 7.377, "b": 5.62, "c": 9.381, "beta": 90.78}, "sites": [["K", "2e", 0.0052, 0.25, 0.1906], ["K", "2e", 0.2983, 0.25, 0.9185], ["K", "2e", 0.8649, 0.25, 0.5898], ["Tb", "2e", 0.5064, 0.25, 0.2899], ["P", "2e", 0.3133, 0.25, 0.5732], ["P", "2e", 0.73, 0.25, 0.9108], ["O", "2e", 0.2177, 0.25, 0.4252], ["O", "2e", 0.5175, 0.25, 0.5431], ["O", "2e", 0.6723, 0.25, 0.0687], ["O", "2e", 0.9359, 0.25, 0.8978], ["O", "4f", 0.2602, 0.026, 0.6587], ["O", "4f", 0.3489, 0.5262, 0.1641]], "relaxed_in": "r²SCAN", "starting_structure": "a measured one from the Crystallography Open Database"}, "values": {"refractive_index_at_long_wavelengths": 1.64, "electronic_permittivity": 2.69, "refractive_index_at_589_nm": 1.65, "refractive_index_at_589_nm_by_polarisation": {"at 21° from a": 1.65, "along b": 1.65, "at 21° from c": 1.66}, "birefringence_at_long_wavelengths": 0.012, "birefringence_at_589_nm": 0.013, "abbe_number": 72, "onset_of_direct_absorption_at_1_per_μm_eV": 7.4, "onset_above_band_gap_eV": 0.43, "onset_of_direct_absorption_at_10_per_μm_eV": 7.76, "direct_absorption_at_589_nm_per_μm": 0, "efficiency_of_an_ideal_solar_cell_0.5_μm_thick_by_direct_absorption_percent": 0.0}, "ground_state": {"method": "r²SCAN", "program": "our DFT code", "energy_above_hull_meV_per_atom": 0, "magnetic_order_without_4f_moments": "none"}, "notes_on_the_results": {"notes": ["Every transition is moved up by 1.05 eV, which makes the least direct gap 7.05 eV, as in HSE06. The band gap in HSE06 is 6.98 eV, and without phonons nothing is absorbed between the two.", "The transition across r²SCAN's least direct gap, at Γ, is weak: its Kane energy 2|p|²/m is 0.12 eV, as a mean over polarisations. That is summed over the 3 transitions within about 0.03 eV of the lowest. The first transition at that point whose mean Kane energy is 1 eV or more lies 1.28 eV higher.", "Direct absorption that is under 1 per μm, but can still matter in a thick piece, begins at the least direct gap of 7.05 eV.", "Some polarisation reaches 1 per μm at 7.26 eV, and at 7.60 eV all of them do, a spread of 0.34 eV. The first polarisation lies along b and the last at 32° from c, 90° apart.", "Up to 14 eV, the mean ε₂, smoothed, has peaks of 1.7 at 8.3 eV and 3.2 at 10.7 eV."], "on_the_method": {"known_error": "We have no test with 4f electrons held in the core, and in our tests on 54 other crystals with direct gaps over 1.2 eV, it missed the refractive index measured below the gap by 3% on average."}}, "run_times": {"this_property": ["Our DFT code, HSE06 single point with band energies (28 atoms, 18 k-points, bands at 9 k-points): 3.9 min on 16 vCPUs (AMD EPYC).", "Our DFT code, r²SCAN single point with independent-particle optics (28 atoms, 48 k-points, 100 empty bands): 14 min on 4 vCPUs (AMD EPYC).", "Our DFT code, r²SCAN single point with independent-particle optics (28 atoms, 48 k-points, 1 k-point for the optics, 68 empty bands): 13 s on 16 vCPUs (AMD EPYC).", "Together these used 2.0 vCPU-hours."]}}